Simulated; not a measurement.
{"formula": "Nb", "space_group": "Im-3m", "property": "a first look at the mean thermal expansion and, from orthorhombic up, each axis's", "method": {"name": "quasi-harmonic phonons in a learned potential, starting from the crystal as relaxed in r²SCAN", "program": "the learned potential PET-OMat", "settings": {"potential": "PET-OMat"}, "run_in": "PET-OMat", "by_quantity": ["bulk modulus: PET-OMat, Reuss's bound at 300 K, on a structure that the potential relaxed and DFT didn't", "Grüneisen parameter, linear thermal expansion: PET-OMat, quasi-harmonic to first order, on a structure that the potential relaxed and DFT didn't, at 300 K", "heat capacity: PET-OMat, quasi-harmonic to first order, at constant pressure, on a structure that the potential relaxed and DFT didn't, at 300 K", "mean linear thermal expansion: PET-OMat, quasi-harmonic to first order, on a structure that the potential relaxed and DFT didn't"], "in_general": "The potential, not DFT, relaxes the crystal, whose phonons are calculated with it pulled and pushed. Grüneisen's relation gives the expansion, at the volume of 0 K. A potential's phonons can change erratically with strain. Which axis expands most is often wrong. The potential gives the forces and stresses. Our own scripts relax the crystal and take its compliance and force constants by finite differences, phonopy interpolates those, and the scripts sum over the modes.", "caveats": ["This first-order formula was chosen here over the full quasi-harmonic one because it matched measured expansions better, and this crystal may have been among those compared."]}, "notes": ["Thermal expansion, quasi-harmonic to first order, in the learned potential PET-OMat, which learned PBE. The potential itself relaxed the crystal, to 18.30 Å³ per atom, and every value here is for that structure, which DFT didn't relax. The phonons are on a dense mesh, with the crystal pulled and pushed a little. It leaves out electrons, spins, defects, melting and other changes of phase, and any anharmonicity beyond the modes' shift with strain."], "values": {"mean_linear_thermal_expansion_at_300_K_by_a_learned_potential_in_10⁻⁶/K": 10.3, "mean_linear_thermal_expansion_from_300_to_1000_K_by_a_learned_potential_in_10⁻⁶/K": 10.6, "mean_Grüneisen_parameter_at_300_K_by_a_learned_potential": 2.42, "thermal_pressure_coefficient_at_300_K_by_a_learned_potential_in_MPa/K": 5.25, "Reuss_bulk_modulus_at_300_K_by_a_learned_potential_in_GPa": "165.7 (and 170.8 at 0 K without vibrations)", "heat_capacity_at_constant_pressure_at_300_K_by_a_learned_potential_in_J/(K·mol_of_atoms)": 24.5, "thermal_expansion_along_a_at_300_K_by_a_learned_potential_in_10⁻⁶/K": 10.3, "thermal_expansion_along_b_at_300_K_by_a_learned_potential_in_10⁻⁶/K": 10.3, "thermal_expansion_along_c_at_300_K_by_a_learned_potential_in_10⁻⁶/K": 10.3}, "structure": {"cell": {"a": 3.302}, "sites": [["Nb", "2a", 0, 0, 0]], "relaxed_in": "r²SCAN", "starting_structure": "a measured one from the Crystallography Open Database"}, "notes_on_the_results": {"notes": ["At 300 K the mean linear coefficient is 10.3 × 10⁻⁶/K. The mean coefficient is 7.8 at 100 K, 9.9 at 200 K, 10.5 at 400 K, 10.6 at 500 K, 10.7 at 700 K, 10.7 at 1000 K and 10.7 at 1300 K, and averages 10.6 from 300 to 1000 K. The modes and the stiffness are kept as at 0 K, so a real crystal's coefficient usually rises further when hot.", "At 300 K the coefficient is the mean Grüneisen parameter, 2.42, times the heat capacity, 2.17 J/(K cm³), over three times the bulk modulus, 169.2 GPa by Reuss's bound, all at the volume that zero-point motion gives at 0 K. The first two multiply to the thermal pressure coefficient, by which the pressure rises at fixed volume: 5.25 MPa/K.", "The lowest third of the modes, at 92 cm⁻¹ on average, have a Grüneisen parameter of 2.53, and add 3.7 × 10⁻⁶/K to the mean coefficient. For the middle third (142 cm⁻¹) those are 2.09 and 3.0, and for the highest (182 cm⁻¹) 2.64 and 3.7.", "Zero-point motion changes the static crystal's volume by +0.31%, and warming to 300 K by a further +0.70%. That takes the bulk modulus from the static crystal's 170.8 GPa to 165.7. The heat capacity at 300 K is 24.0 J/(K·mol of atoms) at constant volume, and 24.5 at constant pressure."]}, "run_times": {"this_calculation": ["The learned potential PET-OMat, relaxation (1 atom): 10 s on 4 vCPUs (AMD EPYC).", "The learned potential PET-OMat, relaxation, and quasi-harmonic phonons in supercells (1-atom unit cell): 24 s on 4 vCPUs (AMD EPYC).", "Together these used 2.3 vCPU-minutes."]}}